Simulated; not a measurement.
{"defect": "a dangling bond on Si, backed by two Si and one O", "passivant": "Sb in place of the Si", "place": "0.5 Å into the Si from interface 4, the lower (001) face of Si under SiO₂", "stack": "HfO₂/SiO₂ on Si(001)", "series": ["one dangling bond's passivants (at H114, a dangling bond on Si, backed by two Si and one O) in a stack of HfO₂/SiO₂ on Si(001), by the passivant", "Sb in place of the Si on the dangling bonds in a stack of HfO₂/SiO₂ on Si(001)", "Sb in place of the X (X is the site's own atom), at the dangling bond that H114 leaves in a stack of HfO₂/SiO₂ on Si(001), and in stacks of the same bonding, by the channel's share of Ge"], "model": "The clean cell has 289 atoms and is 10.9 × 10.9 Å in the plane. It repeats 16 Å of Si, 6 Å of amorphous SiO₂, 10 Å of amorphous HfO₂ and 6 Å of amorphous SiO₂, with no vacuum. The cell is a periodic stack of 16 Å of Si(001), at its own r²SCAN lattice in the plane, and 10 Å of amorphous HfO₂, of about 9.5 g/cm³, with 6 Å of amorphous SiO₂ between them on each side. The channel's two faces have 24 Si–O and 4 Si–H bonds, and 2 Si–Si between their own atoms. The film has just enough oxygen to close every shell. The learned potentials NEP89 and PET-MAD melted the film and cooled it over about 160 ps, with restraints that kept the faces' chosen bonds, the layers and a small dipole, and kept it from crystallising. It was chosen from several such quenches for a clean gap and a weak field in the channel, in r²SCAN. r²SCAN made and undid 24 defects in it, to let it settle, and relaxed its atoms and its period. A real interface has many local structures, and this is only one model.", "method": "Plane-wave PAW DFT in our DFT code, with waves that fade out about a cutoff of 510 eV and end at 561, the one k-point (¼, ¼, ¼) and 0.01 eV of Gaussian smearing. The meta-GGA r²SCAN and the screened hybrid HSE06 each relaxed all the atoms, at a fixed lattice. The learned potential PET-MAD, which knows no charge, relaxed 10 starts of the bare defect and 13 with the passivant, and proposed their forms. Rough neutral single points, and then the relaxed states' orbitals, suggested which charges could be stable with the Fermi level between about -1.6 and 2.7 eV on HSE06's scale below. No charge past ±4 was tried, nor past ±2 in a cell that differs from the clean one only by an O atom or an added H. r²SCAN relaxed the likeliest forms, and any that were built by rule, with the charge +1, 0 or −1 when bare and +2, +1, 0, −1 or −2 with the passivant. HSE06 relaxed the lowest of them, and further starts. Each charge's lowest state was then solved again with a free spin and a search for lower electronic states. A charge counts only if it stays at the defect, and its periodic images are removed by this study's own solution of Komsa and Pasquarello's model for layered dielectrics. The single points are only of the charges that HSE06 holds. So small a cell can't show a shallow level. A layer's band edges are calculated apart, in the same functional on a k-mesh, and lined up by the potential at its inner atoms. They are the bulk material's, and lack a thin layer's confinement, though a monolayer's are those of the lone sheet. A crystal's have r²SCAN's shift from spin–orbit coupling, which nothing else has, and a glass's lie in the tails of its bands. No energy has vibrations or temperature.", "known_errors": "Against 10 measured activation energies of H₂'s reaction with dangling bonds and of the H's loss, with zero-point terms, HSE06 was 0.35 eV off on average (16% of their size). That missed our marks, but beat predicting no change between like cases. The others' mean misses were: HISS 0.36 eV (17%), r²SCAN 0.39 eV (18%). At the Si and Ge of a channel, its barriers counted from H₂ in the gas were on average 0.33 eV too low (21%), and its energies to free an H atom 0.48 eV too high (18%). Some of the measured barriers count from H₂ dissolved in the oxide, which could move that first error by 0.1 eV (6%) either way. Those are all in Si, SiGe, SiC or SiO₂, and no other material's, passivant's or step's energy was checked. r²SCAN's anharmonic X–H stretches were on average 2.6% from 12 measured ones, some of them on free surfaces. That failed our check, as it did no better between like cases than predicting no change. Against 10 measured levels of dangling bonds at Si and SiC under SiO₂, HSE06 was 0.58 eV off on average (28% of the gap). That failed our check, as it did no better between like cases than predicting no change. On Si its +1/0 levels were on average 0.31 eV too low (28%), and its 0/−1 levels 0.13 eV too high (12%). On SiC those of a C adatom over a second-layer C, which may not be the measured centre, were 2.01 eV too high (62%). Against 46 measured levels of main-group defects in bulk crystals, placed in the middle of such stacks' channels, HSE06 gave a value for 43, and was 0.13 eV off on average (7% of the gap). That missed our marks, but beat predicting no change between like cases. Against 24 measured levels of transition metals placed likewise, HSE06 was 0.18 eV off on average (13% of the gap). That passed our check. Against 9 measured levels in insulators, which are less surely assigned, HSE06 gave a value for 7, and was 0.54 eV off on average (8% of the insulator's calculated gap), mostly too low. That missed our marks, but beat predicting no change between like cases. Against 36 measured valence offsets at insulators, HSE06 was 0.73 eV off on average (36% of their size), mostly too low. That missed our marks, but beat predicting no change between like cases. HSE06's isotropic hyperfine couplings were a median of 22% from 9 measured ones. That missed our marks, but beat predicting no change between like cases. This stack's HSE06 barrier for holes from Si into amorphous SiO₂, as a mean over its interfaces, is 0.61 eV (14%) under the median of 4 laboratories' measurements. This stack's HSE06 barrier for holes from amorphous HfO₂ into amorphous SiO₂, as a mean over its interfaces, is 0.54 eV (53%) under the median of 2 laboratories' measurements. This stack's HSE06 barrier for electrons from the valence edge of Si into amorphous SiO₂, as a mean over its interfaces, is 0.63 eV (15%) under the median of 2 laboratories' measurements. A 4×4 k-mesh moved r²SCAN's formation energies of seven defects by up to 0.03 eV (about 1%) in a stack on Si that is 12 Å wide, and a Si vacancy's by 0.18 eV (about 5%) in one of 11 Å. The search for forms had one round unless the method says two, and it can miss a lower one, above all in a glass. After one round, a harder search put some charge over 0.1 eV lower in r²SCAN in 18 of 70 random defects, by 0.55 eV on average (19% of those formation energies) and up to 1.3. After two, a third round did so in 8 of 50 others, by 0.47 eV on average (23% of those formation energies) and up to 1.0. A state with fewer than two unpaired electrons had our DFT code's light search for lower electronic states, and its standard one lowered none of 180 such states. In 139 defects, VASP's r²SCAN levels on the same structures differed by 0.02 eV on average (0.8% of the first layer's HSE06 gap). In 73 cases drawn at random, a wider search from another seed found a passivated form over 0.1 eV lower in r²SCAN for 21, by up to 3.44 eV (74% of its binding energy). In 69 cases, VASP's r²SCAN binding energy on the same structures differed by 0.03 eV on average (0.5%).", "notes": ["With the passivant: Other charges were tried only in r²SCAN, which gave none that HSE06 took up. This cell can't show a shallow level."], "conventions": "Edges, levels and orbitals count from each functional's own valence edge of Si, where that layer comes nearest to the bare defect. A built-in field makes that edge vary with depth, which moves any energy that changes the charge. A binding energy is what it takes to remove the passivant, and a reaction energy is negative where passivation gives energy off. A solid element has its r²SCAN structure, a dense k-mesh, and no spin unless it's Cr, Mn, Fe, Co or Ni. An energy at an edge or at mid-gap has the Fermi level there in Si, and each defect in its lowest held charge. Atoms keep their numbers in the clean stack, added ones follow those, and z runs across the layers. Each near atom is at its periodic image nearest the defect, so a bond may cross the cell's edge. An IAO charge is an atom's charge in our DFT code's intrinsic atomic orbitals.", "band_edges_eV": {"HSE06": {"Si": {"valence": 0.0, "conduction": 1.13}, "amorphous HfO₂": {"valence": -3.22, "conduction": 2.34}, "amorphous SiO₂": {"valence": -3.77, "conduction": 3.7}}, "HISS": {"Si": {"valence": 0.0, "conduction": 1.41}, "amorphous HfO₂": {"valence": -3.63, "conduction": 2.73}, "amorphous SiO₂": {"valence": -4.29, "conduction": 4.25}}, "TASK": {"Si": {"valence": 0.0, "conduction": 1.0}, "amorphous HfO₂": {"valence": -2.97, "conduction": 2.35}, "amorphous SiO₂": {"valence": -3.56, "conduction": 4.93}}, "r²SCAN": {"Si": {"valence": 0.0, "conduction": 0.76}, "amorphous HfO₂": {"valence": -2.72, "conduction": 1.73}, "amorphous SiO₂": {"valence": -3.18, "conduction": 3.18}}, "G₀W₀ from HSE06, in the bulk crystal, on HSE06's scale, with no like correction to the defect's levels": {"known_error": "G₀W₀'s edges aren't shown to be better than the hybrids'. It has no vertex terms or vibrations, its gap of Si is 1.41 eV, or 26% over the 1.12 measured at room temperature, and a start from r²SCAN made seven crystals' gaps 6 to 15% narrower.", "Si": {"valence": -0.55, "conduction": 0.86}}}, "reaction_energy_at_mid-gap_eV": {"exchanging atoms with rhombohedral Sb and Si": {"HSE06": 0.01, "HISS": 0.03, "r²SCAN": 0.0}}, "effect on the gap of Si": {"bare, it has a deep level in the gap; with the passivant, it is neutral across the gap": ["HSE06", "HISS"], "bare, it is neutral across the gap; with the passivant, it is neutral across the gap": ["r²SCAN"]}, "lowest_held_charges_as_the_Fermi_level_rises_through_that_gap": {"bare": {"HSE06": ["+1", "0", "−1"], "HISS": ["+1", "0"], "TASK": ["0", "−1"], "r²SCAN": ["0"]}, "passivated": {"HSE06": ["0"], "HISS": ["0"], "r²SCAN": ["0"]}}, "charge_transition_levels_eV": {"bare": {"+1/0": {"HSE06": 0.24, "HISS": 0.35, "TASK": -0.19, "r²SCAN": -0.03}, "0/−1": {"HSE06": 1.09, "HISS": 1.45, "TASK": 0.81, "r²SCAN": 0.84}}, "passivated": "No deep level was found."}, "agreement_of_the_functionals": {"all_give_the_reaction_with_the_elements_one_sign": false, "all_give_one_effect_on_the_gap": false}, "bare_at_mid-gap_in_HSE06": [{"charge": "0", "net_spin_moment_mu_B": 1, "atoms": [{"atom": "Si4", "bonds_angstrom": {"O110": 1.639, "Si10": 2.335, "Si15": 2.344}, "bond_angles_degrees": [103.5, 103.7, 115.3], "iao_charge": 0.53, "iao_charge_in_the_clean_stack": 0.7}], "largest_move_of_a_host_atom_angstrom": {"within 5 Å": 0.03, "beyond": 0.01}, "hirshfeld_spins": {"Si4": 0.59}, "hyperfine_couplings_MHz": [{"atom": "Si4", "isotope": "Si-29", "isotropic": -445.8, "principal_values": [-576.1, -382.0, -379.4]}, {"atom": "Si15", "isotope": "Si-29", "isotropic": -39.5, "principal_values": [-52.4, -34.1, -32.2]}, {"atom": "Si10", "isotope": "Si-29", "isotropic": -35.4, "principal_values": [-52.0, -27.9, -26.2]}, {"atom": "O110", "isotope": "O-17", "isotropic": -28.4, "principal_values": [-45.4, -20.3, -19.6]}], "localised_orbitals": [{"eV": -0.21, "spin": "up", "filling": 1.0, "share_on_the_near_atoms": 0.72, "largest_shares": {"Si4": 0.39, "Si10": 0.07, "Si15": 0.07}}, {"eV": 1.5, "spin": "down", "filling": 0.0, "share_on_the_near_atoms": 0.47, "largest_shares": {"Si4": 0.22, "Si10": 0.05, "Si15": 0.05}}], "included_correction_for_periodic_images_eV": 0.0}], "passivated_in_HSE06": [{"charge": "0", "net_spin_moment_mu_B": 0, "atoms": [{"atom": "Sb290", "bonds_angstrom": {"O110": 1.962, "Si10": 2.594, "Si15": 2.604}, "bond_angles_degrees": [87.6, 92.8, 99.3], "iao_charge": 0.61}], "new_bonds_angstrom": {"Si10–Sb290": 2.59, "Si15–Sb290": 2.6, "O110–Sb290": 1.96}, "largest_move_of_a_host_atom_angstrom": {"within 5 Å": 0.16, "beyond": 0.02}, "included_correction_for_periodic_images_eV": 0.0, "near_atoms_angstrom": {"Sb290": [0.0, 0.0, 0.0], "O110": [-1.45, -1.31, -0.13], "Si10": [-1.51, 1.35, 1.62], "Si15": [1.31, -1.43, 1.74], "Si3": [-2.35, -2.56, 0.34], "O115": [2.72, 2.43, -0.88], "Si7": [2.88, -2.65, 0.49], "Si18": [-0.07, 2.67, 2.98], "O155": [-1.99, -1.64, -3.13], "Si23": [2.7, -0.04, 3.03], "Si19": [-2.8, -0.1, 2.97], "Si1": [-2.74, 3.01, 0.42], "O152": [0.79, 3.21, -2.43], "O117": [2.44, -3.25, -0.97], "Si20": [-0.01, -2.8, 3.1], "O108": [3.98, -1.49, 0.2], "O109": [-1.47, 4.0, 0.15]}}], "charges_tried_and_not_held_with_the_passivant": {"r²SCAN": {"+2": "a hole lay in the stack's own filled states, wholly or in part", "+1": "a hole lay in the stack's own filled states, wholly or in part", "−1": "an electron lay in the stack's own empty states, wholly or in part", "−2": "an electron lay in the stack's own empty states, wholly or in part"}}, "run_times": ["r²SCAN relaxation in our DFT code, 8 runs (288 to 289 atoms): 156 to 419 s each on 16 vCPUs (AMD EPYC).", "search of the defect's forms with the learned potential PET-MAD, 2 runs (288 atoms): 217 to 344 s each on 16 vCPUs (AMD EPYC).", "r²SCAN single point with a search for lower states in our DFT code, 4 runs (288 to 289 atoms): 178 to 236 s each on 32 vCPUs (AMD EPYC).", "r²SCAN rough single points on the proposed forms in our DFT code, 3 runs (288 atoms): 94 to 154 s each on 16 vCPUs (AMD EPYC).", "HSE06 relaxation in our DFT code (289 atoms): 481 s on 32 vCPUs (AMD EPYC).", "HSE06 single point with a search for lower states in our DFT code, 3 runs (288 to 289 atoms): 65 to 74 s each on one H100.", "HSE06 relaxation in our DFT code, 2 runs (288 atoms): 23 s each on one H200.", "HSE06 relaxation in our DFT code, 2 runs (288 atoms): 23 to 43 s each on one H100.", "HSE06 single point with a search for lower states in our DFT code, 2 runs (288 atoms): 70 s each on one H200.", "HISS single point with a search for lower states in our DFT code, 4 runs (288 to 289 atoms): 90 to 111 s each on one H200.", "TASK single point with a search for lower states in our DFT code, 4 runs (288 to 289 atoms): 183 to 395 s each on 32 vCPUs (AMD EPYC).", "r²SCAN relaxation in our DFT code, 15 runs (288 atoms): 15 to 46 s each on one H100.", "r²SCAN single point with a search for lower states in our DFT code (288 atoms): 20 s on one H100.", "HISS single point with a search for lower states in our DFT code (288 atoms): 99 s on one H100."]}